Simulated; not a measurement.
{"film": "amorphous Ta₂O₅", "guest": "Mn", "method": "Plane-wave PAW DFT in our DFT code, at Γ, in fixed periodic cells with one added atom of the guest. Many starts were proposed by a learned potential, and r²SCAN found every structure here, with a cutoff of 330 eV, coarse grids and a held total spin. Energies are single points at those structures, with a free spin and the program's search for lower electronic states, in r²SCAN, r²SCAN+rVV10 and PBEsol at 570 eV, and in HSE06 and DD-PBE0 at 510 eV. (The cutoffs are smooth, and the program's warnings quote their upper ends, 10% higher.) Another method may prefer another site, spin or path than r²SCAN's. DD-PBE0 is PBE0 with 1/ε∞ of exact exchange, here 0.23. A full shell with a wide gap was tested for a magnetic state only in r²SCAN. There is no spin–orbit coupling, and no thermal or zero-point term. A cell's highest filled and lowest empty Kohn–Sham levels are given where they lie at the guest, shifted for its images, which can put them outside the gap.", "cells": "The film is modelled by 6 periodic cells, with no surface, which were chosen from 8 for a low energy and a wide gap. First the learned potential PET-MAD-S 1.6 quenched them from the melt at a median rate of about 70 K/ps, with springs to keep hot anions from pairing. r²SCAN, in an earlier build of our DFT code, then aged each by keeping whichever of over 100 local disturbances lowered it, and r²SCAN+rVV10 relaxed it to zero stress. This record uses 3 of them.", "check_against_measurements": "We found no measured energy of solution or charge level to check these against. Ten ions' bonds in silica, two silicate glasses and As₂Se₃ were a mean of 3.7% from those in X-ray absorption, and mostly too long, which missed our mark of 3%. The measured ions have compensating charges nearby, which these lack, and six are in a glass of another composition.", "known_errors": "Cells scatter by a median 0.14 eV, and in 10 trials another seed's first search moved the stablest energy by a mean of 0.15 eV (each about 6% of a typical one), and at worst by 0.65 eV. In cells four times as large, 9 energies at charge +1 moved by a mean of 0.02 eV (about 1%), 16 at +2 by 0.10 eV (2%), and 10 at higher charges by 0.25 eV (5%), and at worst by 0.53 eV. About a tenth of charged sites have a potential that is centred away from the guest, and can be further off. VASP's r²SCAN, at the same structures, differed from 21 energies of solution by a mean of 0.04 eV (1.5%). A search twice as hard found a site over 0.1 eV lower for 16 of 81 charges, and ended that much higher for 3. Real films have rarer and deeper sites, and other defects, than a few small cells do, and their density may differ.", "film_alone": {"atoms_in_a_cell": {"O": 75, "Ta": 30}, "density_g_per_cm3": 7.82, "r²SCAN_permittivity_at_Γ_as_a_median_of_three_cells": {"static": 22.33, "optical": 4.35}, "gap_at_Γ_eV": {"r²SCAN": 3.74, "r²SCAN+rVV10": 3.73, "PBEsol": 3.27, "HSE06": 4.81, "DD-PBE0": 5.39}}, "definitions": "An energy of solution is that of moving one atom from its own crystal (Mn started in its antiferromagnetic tetragonal (γ) form, which in r²SCAN and r²SCAN+rVV10 slides to bcc, relaxed in each semilocal method on a dense mesh), or from the vacuum, to the lowest site found in a cell. Any electrons go to or from the middle of that method's gap. A real contact sets another Fermi level, and each eV higher adds the charge × 1 eV, so a negative energy needn't mean that the metal dissolves. A charge is the whole cell's, and needn't be the guest's oxidation state. Its images are corrected by Kumagai and Oba's scheme. Charges from 0 to +4 were tried. A learned potential relaxed over 100 starts in a cell, in its voids and its bonds, and at each charge r²SCAN relaxed the lowest few and some others. In cell 1 r²SCAN also started from low sites found there for Sn, Ga and Mo. In cell 2 r²SCAN also started from low sites found there for Ni, Au and V. In cell 3 r²SCAN also started from low sites found there for W, Ga and Al. The guest replaces no atom, so a slow reaction with the film could end lower. A charge has values only if r²SCAN leaves no loose electron, hole or spin in the film in at least half of the cells, though the film's own bonds may take up or give a pair of electrons. A level under 0 or over the gap lies in a band. Two of the film's atoms count as bonded up to 0.33 Å over their covalent radii's sum, unless both are Si, Ge, B or P and they share two or more N, O or C neighbours. A bond is listed as broken or made only if their distance also changes by over 0.5 Å, and a metal's contacts with metals, Si or Ge aren't listed.", "stablest_charge_at_mid-gap": {"r²SCAN": "+2", "r²SCAN+rVV10": "+2", "PBEsol": "+3", "HSE06": "+2", "DD-PBE0": "+2"}, "its_mean_energy_of_solution_eV": {"from_its_crystal": {"r²SCAN": -2.66, "r²SCAN+rVV10": -2.78, "PBEsol": -1.34}, "from_the_free_atom": {"r²SCAN": -5.89, "r²SCAN+rVV10": -6.24, "PBEsol": -5.9, "HSE06": -5.81, "DD-PBE0": -5.77}}, "references'_moments_μB": {"the_free_atom": 5.0, "an_atom_of_its_crystal": {"r²SCAN": 3.7, "r²SCAN+rVV10": 3.7, "PBEsol": 0.9}}, "mean_charge_levels_over_the_valence_edge_eV": {"r²SCAN": {"+4/+3": 0.76, "+3/+2": 1.52}, "r²SCAN+rVV10": {"+4/+3": 0.77, "+3/+2": 1.52}, "PBEsol": {"+4/+3": 0.83, "+3/+2": 1.69}, "HSE06": {"+4/+3": 0.86, "+3/+2": 1.89}, "DD-PBE0": {"+4/+3": 1.21, "+3/+2": 2.21}}, "methods_agree_on": {"the_stablest_charge": false, "the_sign_from_its_crystal": true, "the_sign_from_the_free_atom": true}, "by_charge": {"+2": {"mean_from_its_crystal_eV": {"r²SCAN": -2.66, "r²SCAN+rVV10": -2.78, "PBEsol": -1.29}, "mean_from_the_free_atom_eV": {"r²SCAN": -5.89, "r²SCAN+rVV10": -6.24, "PBEsol": -5.84, "HSE06": -5.81, "DD-PBE0": -5.77}, "r²SCAN_lowest_sites": {"cell 1": {"from_its_crystal_eV": -2.58, "charge_correction_in_that_eV": 0.32, "film's_bonds_changed": "none", "neighbours_Å": "O 1.99, O 2.03, O 2.04, O 2.08", "guest's_Bader_charge_e": 1.54, "cell's_moment_μB": 5.0, "guest's_Hirshfeld_moment_μB": 4.47, "highest_filled_level": {"over_the_film's_valence_edge_eV": 0.85, "share_on_the_guest": 0.62}, "atoms_within_3.6_Å_of_the_guest_xyz": "O -0.47 -1.90 -0.37; O 1.87 0.69 0.41; O -1.49 1.09 0.86; O -0.51 1.31 -1.53; O 0.39 0.04 2.65; Ta -1.40 0.52 2.68; O 1.95 0.42 -2.43; Ta -1.69 2.64 -0.48; O -0.60 -0.84 -3.05; O 0.20 3.22 0.01; Ta -1.33 -2.19 -2.08; Ta 3.08 0.73 -1.06; O -2.43 -1.02 2.11; Ta 2.39 0.42 2.41; Ta 0.16 1.07 -3.30; O 2.62 -1.51 1.83"}, "cell 2": {"from_its_crystal_eV": -2.66, "charge_correction_in_that_eV": 0.31, "film's_bonds_changed": {"broken": {"Ta–O": 7}, "made": {"Ta–O": 7}}, "neighbours_Å": "O 2.10, O 2.18, O 2.26, O 2.28, O 2.31, O 2.47", "guest's_Bader_charge_e": 1.6, "cell's_moment_μB": 5.0, "guest's_Hirshfeld_moment_μB": 4.61, "highest_filled_level": {"over_the_film's_valence_edge_eV": 0.74, "share_on_the_guest": 0.62}, "atoms_within_3.6_Å_of_the_guest_xyz": "O 0.34 -2.04 0.37; O -1.69 0.65 -1.20; O 0.36 2.00 -0.98; O -1.84 -1.03 0.87; O 1.14 0.08 2.01; O -1.16 1.41 1.66; O 2.54 0.71 -0.46; Ta 0.30 1.77 2.72; O 1.51 2.57 1.44; Ta -1.43 2.68 -1.43; Ta -1.66 -2.94 0.53; O 1.27 -1.44 -2.84; Ta -2.71 0.10 2.18; Ta 2.20 2.62 -0.87"}, "cell 3": {"from_its_crystal_eV": -2.74, "charge_correction_in_that_eV": 0.34, "film's_bonds_changed": "none", "neighbours_Å": "O 1.99, O 2.00, O 2.11, O 2.18, O 2.38, O 2.52", "guest's_Bader_charge_e": 1.56, "cell's_moment_μB": 5.0, "guest's_Hirshfeld_moment_μB": 4.46, "highest_filled_level": {"over_the_film's_valence_edge_eV": 1.39, "share_on_the_guest": 0.64}, "atoms_within_3.6_Å_of_the_guest_xyz": "O -0.27 1.03 1.68; O -0.61 -1.62 -1.00; O -1.04 1.01 -1.53; O 2.10 -0.53 0.21; O 1.42 1.76 -0.74; O -2.02 -1.05 1.07; O 1.26 -0.41 -2.52; O 0.08 -1.51 2.65; Ta -1.52 -0.13 2.67; Ta 0.54 1.62 -2.59; Ta 2.85 1.45 0.37; Ta 0.42 -2.21 -2.46; Ta -2.55 -2.25 -0.31; O 2.41 1.17 2.19"}}}, "+3": {"mean_from_its_crystal_eV": {"r²SCAN": -2.31, "r²SCAN+rVV10": -2.44, "PBEsol": -1.34}, "mean_from_the_free_atom_eV": {"r²SCAN": -5.54, "r²SCAN+rVV10": -5.9, "PBEsol": -5.9, "HSE06": -5.29, "DD-PBE0": -5.29}, "r²SCAN_lowest_sites": {"cell 1": {"from_its_crystal_eV": -2.26, "charge_correction_in_that_eV": 0.67, "film's_bonds_changed": "none", "neighbours_Å": "O 1.82, O 1.92, O 1.92, O 1.93", "guest's_Bader_charge_e": 1.8, "cell's_moment_μB": 4.0, "guest's_Hirshfeld_moment_μB": 3.65, "highest_filled_level": {"over_the_film's_valence_edge_eV": -0.39, "share_on_the_guest": 0.26}, "lowest_empty_level": {"over_the_film's_valence_edge_eV": 2.07, "share_on_the_guest": 0.52}, "atoms_within_3.6_Å_of_the_guest_xyz": "O 0.95 1.22 0.95; O 0.05 -0.89 1.70; O -0.44 -1.39 -1.25; O -0.64 1.53 -0.98; O 1.96 -1.93 -0.21; O 1.94 1.44 -1.43; O -2.03 0.53 2.04; Ta 1.05 2.83 -0.34; Ta 1.19 0.57 2.78; Ta 1.29 -2.17 -1.95; Ta -1.90 -1.40 2.16; O -2.61 -0.08 -1.96; Ta -2.26 1.85 -2.08"}, "cell 2": {"from_its_crystal_eV": -2.13, "charge_correction_in_that_eV": 0.51, "film's_bonds_changed": {"broken": {"Ta–O": 3}, "made": {"Ta–O": 3}}, "neighbours_Å": "O 1.88, O 1.92, O 1.94, O 1.98, O 2.11", "guest's_Bader_charge_e": 1.83, "cell's_moment_μB": 4.0, "guest's_Hirshfeld_moment_μB": 3.66, "highest_filled_level": {"over_the_film's_valence_edge_eV": 0.05, "share_on_the_guest": 0.5}, "lowest_empty_level": {"over_the_film's_valence_edge_eV": 2.08, "share_on_the_guest": 0.54}, "atoms_within_3.6_Å_of_the_guest_xyz": "O -1.36 0.39 -1.24; O -1.24 -1.26 0.75; O 1.28 -0.29 1.43; O 0.70 1.62 -0.90; O -0.89 1.19 1.50; Ta -1.08 2.45 -1.55; Ta 0.58 1.35 2.74; Ta -2.30 -0.15 2.13; O 0.59 -3.10 0.04; O 1.86 2.19 1.37; O 3.21 0.50 -0.25; O -0.64 -0.64 3.33; Ta 2.58 2.27 -0.56; Ta -1.45 -3.18 0.26; O -2.67 -2.05 -1.16"}, "cell 3": {"from_its_crystal_eV": -2.55, "charge_correction_in_that_eV": 0.69, "film's_bonds_changed": "none", "neighbours_Å": "O 1.82, O 1.87, O 1.99, O 2.05, O 2.11", "guest's_Bader_charge_e": 1.85, "cell's_moment_μB": 4.0, "guest's_Hirshfeld_moment_μB": 3.61, "highest_filled_level": {"over_the_film's_valence_edge_eV": -0.18, "share_on_the_guest": 0.48}, "lowest_empty_level": {"over_the_film's_valence_edge_eV": 2.05, "share_on_the_guest": 0.56}, "atoms_within_3.6_Å_of_the_guest_xyz": "O -0.33 -1.42 -1.10; O -0.04 1.14 1.49; O -1.71 -0.67 0.76; O 2.02 -0.34 0.10; O -0.83 1.14 -1.57; O 1.63 2.02 -0.89; O 0.14 -1.39 2.48; Ta -1.37 0.05 2.58; O 1.45 -0.23 -2.67; Ta -2.39 -2.06 -0.45; Ta 0.72 1.80 -2.68; Ta 0.64 -2.05 -2.63; Ta 3.00 1.63 0.25; Ta 2.94 -1.95 0.35; O -2.92 -0.76 -1.89; O 2.60 1.32 2.09"}}}, "+4": {"mean_from_its_crystal_eV": {"r²SCAN": -1.21, "r²SCAN+rVV10": -1.34, "PBEsol": -0.54}, "mean_from_the_free_atom_eV": {"r²SCAN": -4.43, "r²SCAN+rVV10": -4.8, "PBEsol": -5.09, "HSE06": -3.74, "DD-PBE0": -3.8}, "r²SCAN_lowest_sites": {"cell 1": {"from_its_crystal_eV": -1.36, "charge_correction_in_that_eV": 0.91, "film's_bonds_changed": {"broken": {"Ta–O": 6}, "made": {"Ta–O": 6}}, "neighbours_Å": "O 1.82, O 1.84, O 1.87, O 1.90, O 1.92, O 2.03", "guest's_Bader_charge_e": 2.04, "cell's_moment_μB": 3.0, "guest's_Hirshfeld_moment_μB": 2.66, "lowest_empty_level": {"over_the_film's_valence_edge_eV": 1.77, "share_on_the_guest": 0.54}, "atoms_within_3.6_Å_of_the_guest_xyz": "O 0.37 -0.89 1.54; O 1.34 1.25 0.23; O -1.71 -0.68 -0.36; O 0.70 -1.31 -1.19; O -1.08 1.26 0.96; O -0.34 0.82 -1.83; Ta -1.33 -1.01 -2.29; Ta -0.03 2.86 0.98; O 3.12 -0.63 -0.06; Ta -3.08 0.50 0.69; Ta 2.55 -1.95 -1.24; O -0.12 3.44 -0.83; Ta 3.30 1.26 0.35"}, "cell 2": {"from_its_crystal_eV": -1.15, "charge_correction_in_that_eV": 0.83, "film's_bonds_changed": {"broken": {"Ta–O": 6}, "made": {"Ta–O": 6}}, "neighbours_Å": "O 1.83, O 1.84, O 1.90, O 1.92, O 1.99, O 2.27", "guest's_Bader_charge_e": 2.0, "cell's_moment_μB": 3.0, "guest's_Hirshfeld_moment_μB": 2.78, "highest_filled_level": {"over_the_film's_valence_edge_eV": -0.39, "share_on_the_guest": 0.23}, "lowest_empty_level": {"over_the_film's_valence_edge_eV": 1.55, "share_on_the_guest": 0.54}, "atoms_within_3.6_Å_of_the_guest_xyz": "O -1.46 -0.93 0.60; O 0.53 -1.73 -0.34; O 1.31 -0.03 1.37; O -1.22 0.56 -1.37; O -0.76 1.39 1.21; O 0.80 1.84 -1.07; Ta -2.36 0.25 1.97; Ta 0.68 1.65 2.54; Ta -1.26 -2.89 -0.03; O -0.63 -0.23 3.15; Ta -0.93 2.65 -1.61; O 3.19 0.75 -0.58; O 2.00 2.47 1.24; O -0.49 -2.81 1.90; O -2.33 -1.85 -1.76; Ta -3.20 0.10 -1.60"}, "cell 3": {"from_its_crystal_eV": -1.12, "charge_correction_in_that_eV": 1.08, "film's_bonds_changed": "none", "neighbours_Å": "O 1.82, O 1.88, O 1.91, O 1.91, O 1.98, O 2.00", "guest's_Bader_charge_e": 2.01, "cell's_moment_μB": 3.0, "guest's_Hirshfeld_moment_μB": 2.66, "lowest_empty_level": {"over_the_film's_valence_edge_eV": 1.53, "share_on_the_guest": 0.54}, "atoms_within_3.6_Å_of_the_guest_xyz": "O -0.81 -1.60 -0.31; O -0.46 0.56 1.73; O 1.69 -0.61 0.63; O -1.29 0.92 -1.06; O 1.05 1.65 -0.30; O 0.77 -0.39 -1.80; Ta 0.16 1.65 -2.30; Ta 0.12 -2.27 -1.98; Ta 2.58 1.40 0.78; Ta -1.76 -0.37 2.95; O -2.66 -1.41 1.71; O -0.24 -1.76 3.02; Ta 2.51 -2.28 0.95; O 2.24 1.00 2.58; O 1.79 -3.02 -0.77"}}}}, "charges_with_no_value": {"0": "In r²SCAN an electron lies in the film, away from the guest, in most or all of the cells.", "+1": "In r²SCAN an electron lies in the film, away from the guest, in most or all of the cells."}, "run_times": ["the guest's starting places, by geometry alone, 3 runs: 6 to 10 s each on 4 vCPUs (AMD EPYC 9755).", "relaxations with a learned potential, and not DFT, 30 runs (106 atoms): 4 to 21 s each on one shared H100.", "relaxations at each charge, in r²SCAN at the searches' cutoff, in our DFT code, 3 runs (106 atoms): 189 to 259 s each on one H100.", "relaxations at each charge, in r²SCAN at the searches' cutoff, in our DFT code, 9 runs (106 atoms): 980 to 1,871 s each on 4 vCPUs (AMD EPYC 9755).", "single points in r²SCAN, then r²SCAN+rVV10, then PBEsol, with the search for lower states, in our DFT code, 12 runs (105 to 106 atoms): 105 to 499 s each on 8 vCPUs (AMD EPYC, AMD EPYC 9755).", "single points in HSE06, then DD-PBE0, with the search for lower states, in our DFT code, 3 runs (105 atoms): 15 to 18 s each on one H200.", "relaxations of the film with the guest taken out, in r²SCAN at the searches' cutoff, in our DFT code, 5 runs (105 atoms): 210 to 428 s each on 4 vCPUs (AMD EPYC 9755).", "single points in r²SCAN, with the search for lower states, in our DFT code, 4 runs (105 atoms): 123 to 220 s each on 8 vCPUs (AMD EPYC 9755).", "single points in HSE06, then DD-PBE0, with the search for lower states, in our DFT code, 9 runs (106 atoms): 31 to 40 s each on one H100.", "the free atom in r²SCAN, in our DFT code (1 atoms): 28 s on 8 vCPUs (AMD EPYC).", "the free atom in r²SCAN+rVV10, in our DFT code (1 atoms): 37 s on 8 vCPUs (AMD EPYC).", "the free atom in PBEsol, in our DFT code (1 atoms): 21 s on 8 vCPUs (AMD EPYC).", "the free atom in HSE06, in our DFT code (1 atoms): 31 s on 8 vCPUs (AMD EPYC).", "the free atom in DD-PBE0, in our DFT code (1 atoms): 36 s on 8 vCPUs (AMD EPYC).", "the guest's own crystal, relaxed in r²SCAN, in our DFT code (2 atoms): 22 s on 8 vCPUs (AMD EPYC).", "the guest's own crystal, relaxed in r²SCAN+rVV10, in our DFT code (2 atoms): 30 s on 8 vCPUs (AMD EPYC).", "the guest's own crystal, relaxed in PBEsol, in our DFT code (2 atoms): 14 s on 8 vCPUs (AMD EPYC)."]}